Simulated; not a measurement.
{"formula": "Y3Ag3Zn8", "space_group": "Immm", "property": "orbital make-up of the electronic states", "method": {"name": "r²SCAN, with Löwdin's projections of the states", "program": "our DFT code", "known_error": "In our tests on 61 crystals, our DFT code and VASP agreed within 0.05 eV on a centre and 1 point on a share nine times in ten, but another choice of orbitals often changes a share by 10 to 60% of itself, and typically moves a centre by 0.1 eV, or by 0.3 for an early metal's d and 0.7 for a metal's p."}, "notes": ["Our DFT code projects the states on free atoms' orbitals, made orthogonal by Löwdin's method, and our own script averages over energy, so counts and shares are approximate.", "A shell's centre is the mean energy of the middle 80% of its filled states, over all its element's atoms, and its marks are the means around their 10% and 90% points. Its count includes its share of the bonds, so a formally empty shell has one too.", "In our tests against measurement (in arXiv:1505.05245 and arXiv:2007.11150), r²SCAN put the d states of Zn and Cd 1.6 to 3.2 eV too high.", "Energies are from the Fermi level, and states are counted down to −12 eV, or −17 for Y 4d and Zn 3d. A shell may have gaps between its marks, so its centre is a mean and needn't be a level. Weight in a distant band can pull a mark far out, and the centre too.", "Densities of states are of both spins, and are converged to about 5%, except beside narrow peaks and in dips. Those at the Fermi level are averaged over about 0.1 eV, so beside a steep edge they take in its tail.", "The d shell of Y is wide enough to take in part of the neighbours' states, so its weight in the filled states and at the Fermi level can be too high."], "caution": "Some of these results are doubtful; see the notes after them.", "structure": {"cell": {"a": 4.365, "b": 8.859, "c": 13.181}, "sites": [["Y", "2a", 0, 0, 0], ["Y", "4i", 0, 0, 0.2999], ["Ag", "2d", 0.5, 0, 0.5], ["Ag", "4h", 0, 0.2067, 0.5], ["Zn", "8l", 0, 0.2766, 0.138], ["Zn", "8l", 0, 0.3613, 0.3314]], "relaxed_in": "r²SCAN", "starting_structure": "a calculated one from the Alexandria database"}, "values": {"filled_shells": {"Y 4d": {"electrons_per_atom": 2.7, "centre_eV": -2.1, "lower_mark_eV": -6.3, "upper_mark_eV": -0.2}, "Ag 4d": {"electrons_per_atom": 9.8, "centre_eV": -5.12, "lower_mark_eV": -6.2, "upper_mark_eV": -4.1}, "Zn 3d": {"electrons_per_atom": 10.0, "centre_eV": -7.48, "lower_mark_eV": -7.9, "upper_mark_eV": -6.9}}, "states_at_the_fermi_level_per_eV_per_atom": 0.49, "mean_states_per_eV_per_atom_in_ranges_from_the_fermi_level": {"−1.5 to 0 eV": 0.45, "−0.3 to 0 eV": 0.47, "0 to 0.3 eV": 0.44, "0 to 1.5 eV": 0.4}, "shares_at_the_fermi_level_percent": {"Y 4d": 54, "Ag 4d": 2, "Zn 3d": 1, "the rest": 43}, "states_at_the_fermi_level_per_eV_per_atom_of_its_element": {"Y 4d": 1.22, "Ag 4d": 0.047, "Zn 3d": 0.009}}, "ground_state": {"method": "r²SCAN", "program": "our DFT code", "energy_above_hull_meV_per_atom": 17, "magnetic_order": "none"}, "notes_on_the_results": {"notes": ["Within 1.5 eV of the Fermi level the density of states, per eV and atom and averaged over about 0.1 eV, is highest (0.54) at −0.70 eV. Within 1.5 eV of the Fermi level it is lowest (0.31) at +1.35 eV.", "The rest of the states lies in shells that aren't named, such as most elements' outer s, or in no orbital, as between the atoms. At the Fermi level it is so large that the named shells are a poor description. Most metals' empty p shells aren't projected on, so their neighbours' counts and shares take in part of that weight."]}, "run_times": {"this_property": ["Our DFT code, r²SCAN single point with density of states (14 atoms, 9×9×9 k-mesh, 17×17×17 k-mesh for the density of states): 99 s on 16 vCPUs (AMD EPYC)."]}}